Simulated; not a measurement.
{"formula": "CsDyS4", "space_group": "P4/nbm", "property": "point defect", "of": {"defect": "interstitial H"}, "method": {"name": "r²SCAN+rVV10 supercell at one k-point, searched from several starting structures in PBEsol, corrected for its size, and set against HSE06's band edges", "program": "VASP 6.6.1, with our DFT code for the band edges and the permittivity, and pydefect 0.10.1 for the correction", "known_error": "Hydrogen's levels were 0.07 eV from measured ones on average in eight semiconductors; formation energies were 0.5 eV off for Schottky and Frenkel pairs, nearly all in halides, and a like calculation of neutral oxygen vacancies was 0.8 eV off."}, "notes": ["Charges from +1 to −1 were calculated, in a supercell of 48 atoms whose images lie 11.9 Å apart. There, at one mean-value k-point, away from Γ, VASP relaxed ten defect structures with PBEsol, and then, with r²SCAN+rVV10, the best at each charge that the defect held. A relaxation stops, often at its first step in the second functional, once it is predicted to gain under 4 meV more in the first or 8 meV in the second, and that gain is counted. One that runs out of steps may have up to 50 meV left. The size correction (after Kumagai and Oba) uses a static permittivity of 7.0 to 10.0 by axis.", "H₂ is taken as no richer than at 1000 K and 1 bar, and all else is at 0 K. Steam and hydrogen's other gaseous compounds are counted only as solids at 0 K, so in a crystal that hydrogen reduces easily the true formation energy is higher.", "Only its likeliest places were calculated, so a lower one may have been missed. Only the nearest neighbours are listed, so longer bonds may be left out.", "The remaining notes are on the crystal's structure and ground state.", "Dy is calculated as trivalent, with its 4f electrons held in the core, so their moment and levels are left out. Its PAW file is pslibrary's, regenerated with an added f projector that was set by agreement with VASP.", "The gap in r²SCAN+rVV10 is typically 20 to 30% too narrow, by our tests."], "structure": {"origin_choice": 2, "cell": {"a": 5.931, "c": 8.568}, "sites": [["Cs", "2a", 0.25, 0.25, 0], ["Dy", "2b", 0.25, 0.25, 0.5], ["S", "8m", 0.1245, 0.8755, 0.3125]], "relaxed_in": "r²SCAN+rVV10", "starting_structure": "a calculated one from the Alexandria database"}, "values": {"host_band_gap_eV": 1.99, "stable_charges": [1, -1], "transition_levels": [{"charges": "+1/-1", "above_valence_band_eV": 0.34, "below_conduction_band_eV": 1.65}], "formation_energy_with_fermi_level_at_valence_band_top_eV": {"+1": 1.36, "-1": 2.04}, "formation_energy_with_fermi_level_in_mid_gap_eV": 1.05, "growth_for_these_energies": {"favours_the_defect": "most", "chemical_potentials_from_elements_at_0_K_eV": {"H": -0.71}, "in_equilibrium_with": ["H₂ gas at 1000 K and 1 bar"]}}, "ground_state": {"method": "r²SCAN+rVV10", "program": "our DFT code", "energy_above_hull_meV_per_atom": 2, "magnetic_order_without_4f_moments": "none"}, "notes_on_the_results": {"notes": ["Aligned by the mean electrostatic potential, HSE06's valence-band top lies 0.34 eV below r²SCAN+rVV10's, and its conduction-band bottom 0.28 eV above r²SCAN+rVV10's, whose gap is 1.37 eV with the supercell's settings. The 4f electrons of Dy are held in the core, so any band edge, level or trapping that they would bring is left out. Unless it is said below, a deep level stays put while those edges move, so its depth changes by that edge's shift.", "The level (+1/−1) takes more than one electron at once (negative U), and there the charge 0 lies 0.26 eV higher by a hydrogen-like estimate.", "At a charge of +1, it has 1 S at 1.35 Å. At a charge of −1, it has 2 S at 1.55 Å."]}, "run_times": {"this_property": ["Our DFT code, r²SCAN single point, 2 runs (12 atoms): 5 s (36 k-points) and 10 s (150 k-points) on 4 vCPUs (AMD EPYC).", "Our DFT code, r²SCAN single point with band energies (12 atoms, 36 k-points, bands at 65 k-points): 7 s on 16 vCPUs (AMD EPYC).", "Our DFT code, r²SCAN single point with band energies, 2 runs (12 atoms): 7 s (36 k-points, bands at 17 k-points) and 8 s (64 k-points, bands at 4 k-points) on 4 vCPUs (AMD EPYC).", "Our DFT code, HSE06 single point with band energies (12 atoms, 64 k-points, bands at 1 k-point): 84 s on 16 vCPUs (AMD EPYC).", "Our DFT code, r²SCAN DFPT Γ-point phonons, permittivity and Born charges with their ground state (12 atoms, 64 k-points, 64-point k-mesh for the field's response in a reduced basis, 672-point k-mesh for the sum of the electric susceptibility): 3.4 min on 16 vCPUs (AMD EPYC).", "pydefect, finite-size charge corrections, 11 runs: 2 to 3 s each on 4 vCPUs, summing to 29 s.", "Its runs, timed or not, include those on the perfect crystal, and any on an element, but not those behind its hull of competing phases."]}}